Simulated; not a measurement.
{"subject": "A step of wet etching: the Al–N bond of Al(OH)₂(H₂O)–NHAl(OH)₂(H₂O), attacked in water by H₂O₂, keeping its O–O bond, with 3 further water molecules", "context": "The cluster is a free molecule that stands for one site of AlN, with no lattice to hold it. A metal starts with at most four neighbours here, fewer than it has in many solids, and so may react far more easily than its film. Its levels include its uptake of water, which is taken to be fast, so they aren't like for like with a nonmetal's. It can take up only the case's own few waters, which it shares with any second metal, so it may still have too few. The etchant is met in peroxide baths. Clusters and etchants are crossed systematically, so this needn't be a workable etch, and one step's rate isn't a film's etch rate.", "cluster_smiles": "[OH][Al]([OH])(<-[OH2])[NH:2][Al:1]([OH])([OH])<-[OH2]", "etchant_smiles": "[OH:3]O", "numbered_atoms": "1 is the centre, 2 leaves it, and 3 or an atom like it attacks. Protons on N, O, S and halogens are free to move, so the names are of the starting forms.", "total_charge": 0, "method": {"search": "A learned potential (OrbMol-v2), with a correction for the solvent that we fitted to DFT, searched at random for the complexes, intermediates and saddles, with protons passing directly or by way of the other molecules. It kept only paths on which the named etchant breaks the named bond, though a water may bind the centre too, and which leave the cluster's other bonds whole. So an attack by another of the molecules, on another bond or on a capping group may be faster. It also left out structures with a further bridge to a metal, which can be much lower. Most of that search ran on a quicker network that we taught to copy the potential, which then refined the lowest. A second search tried more of the waters on each metal, and other ways of sharing them and their protons, at the minima and saddles of the likelier paths, and a third did so again at those that then seemed to decide the barrier. DFT converged those that seemed clearly lower, and ωB97M-V chose among them. B3LYP-D4 binds each of a metal's ligands about 10 kJ/mol more weakly than ωB97M-V. That, and its liking for H₃O⁺, were then allowed for in choosing those forms, the paths and the side wells. All structures are closed shells, so no path by way of radicals, or of the solid's own electrons and holes, was searched.", "structures_and_vibrations": "B3LYP-D4 in PySCF, in a C-PCM continuum of water with SMD's radii (but at least 2 Å for metals), then converged the lowest candidates, followed each saddle downhill to both its ends by relaxations in short steps, and gave the vibrations, by differences of its forces. Its basis is def2-SVP on H to F, and def2-TZVP on heavier atoms without the main groups' f functions, with diffuse functions on N, chalcogens and halogens. Every structure, vibration and energy here is from DFT or beyond. ", "energies": "Final energies are single points by PySCF, in the def2-TZVPD basis with density fitting, in SMD's continuum of water at 25 °C, with SMD18's radii for Br and I and at least 2 Å for each metal. Elements past Kr have def2's scalar-relativistic core potentials, and there is no other relativity, no spin–orbit coupling and no counterpoise correction. The second continuum is C-PCM, with 1.2 times the van der Waals radii (1.32 Å for H, and at least 2.4 Å for metals) and no surface tensions. The values in a vacuum are on the same structures. There most ions with two or more negative charges don't bind their last electrons, which only the basis holds in. CCSD(T) is a composite estimate of its basis limit in a vacuum, with ωB97M-V's solvation energy added: Hartree–Fock in quadruple zeta, MP2's correlation extrapolated from triple and quadruple zeta (both by PySCF), and Psi4's DLPNO-CCSD(T) less its local MP2 in triple zeta, with its normal cut-offs, but for a tight one on pairs and looser ones on triples. The bases are jun-cc-pV(n+d)Z for H, B to F and Al to Cl, cc-pwCVnZ for the d block, and aug-cc-pwCVnZ less its highest diffuse shell for the heavier p block, with core potentials from Cu on. The d block's outer cores and the heavier p block's d shells are correlated, and other cores are frozen. On 14 small reactions of ours, the local approximation was 0.014 eV (0.6% of their mean size) from canonical CCSD(T) on average, and at most 0.04 eV (3%), and bound every complex a little too weakly.", "charges_and_bond_orders": "Charges, Wiberg's bond orders (both in intrinsic atomic orbitals) and frontier levels are ωB97M-V's in SMD. Atoms are numbered by their lines in that point's own structure, and angles are in degrees.", "free_energies": "A free energy adds to each method's energy the zero-point and thermal terms of a rigid rotor and harmonic oscillator, with Grimme's free-rotor entropy for soft modes, at 1 mol/L. Each state is the lowest arrangement that was found for it, with no symmetry number or entropy of conformers, so values are for one bond. Changes of conformer and of hydrogen bonds, the moves of protons away from an intermediate's centre or within the reactants' and products' complexes, and a metal's uptake of water are all taken to be fast.", "barriers_and_rates": "The barrier is the largest rise in free energy along the path, from the separate reactants, their complex, or any intermediate that is reached before that rise's top. B3LYP-D4, with estimated thermal terms, judges which minima off the path are so reached. But where such a minimum seemed deep enough to raise the barrier, and its way in lay within about 30 kJ/mol of that top, ωB97M-V at 25 °C settles it for all methods. Every method's barrier is along the path that is lowest by ωB97M-V, which needn't be its own lowest. Rates are Eyring's, with no tunnelling or recrossing. The continuum is that of pure water at 25 °C at every temperature, which is a rough stand-in for a hot or concentrated bath, and its own entropy is counted in the energy. Bringing molecules together costs a gas's entropy here, so a barrier from the separate reactants probably grows too fast with temperature, by roughly 15 kJ/mol in 100 K, and these rates give no reliable activation energy."}, "known_errors": "These calculations missed their check against measurements, in every method. On 31 measured rates of molecules in water, ωB97M-V's barriers are 13 kJ/mol (17%) off on average, which is over a hundredfold in rate. It orders 49 of 53 clearly different pairs of molecules' rates rightly, but its differences are about as far off as the measured ones are large. Against 19 etch rates of Si, Ge and their compounds, each taken as one site's barrier, it's 27 kJ/mol (30%) off, and orders only 16 of 21 clear pairs rightly, so it doesn't predict selectivities. Its 22 activation energies are 30 kJ/mol (51%) too low on average. No molecule tested an oxidation, fluoride's attack on Si, or any bond of Si or Ge but Si–O, and nothing tested HfO₂, ZrO₂, a low-k film or any III–V compound but AlN. For metals, ωB97M-V's barriers are 15 kJ/mol (29%) too low on average for eight exchanges on dissolved Al and Ga. Against nine etch rates of metals' oxides they are 44 (54%) too low, and order only 8 of 14 clear pairs rightly. In our own tests, three new searches in place of the one, with an earlier and less thorough way of following them up, moved 102 barriers by 4 kJ/mol (6%) on average, 13 of them by over 10, and by at most 26. Converging and vibrating the structures again in a triple-zeta basis on every atom moved 21 smaller cases' barriers by 1.2 kJ/mol (1.4%) on average, and by at most 4. The forces leave out the grid's response. Adding it, on a finer grid, moved 34 structures' free energies by 0.3 kJ/mol on average (0.4% of a typical barrier), and by at most 3.", "separate_reactants": {"about": "The zero of every level is the cluster alone at 1 mol/L, and the etchant together with its waters at 1 mol/L, each in the continuum. The cluster's form has NH₂(Al)(Al) and OH(Al) in place of the named form's NH(Al)(Al) and OH₂(Al), since none was found that is clearly lower by ωB97M-V. Its metal has taken up no more water there, so the other levels include any that it then binds.", "cluster": {"centre": "Al6", "centre's_charge": 1.55, "centre's_neighbours": [{"atoms": "Al6–N5", "group": "NH₂(Al), which leaves", "length_ang": 1.929, "bond_order": 0.43, "charge": -1.07, "hydrogen_bonds_accepted": 0}, {"atoms": "Al6–O7", "group": "OH", "length_ang": 1.746, "bond_order": 0.65, "charge": -0.99, "hydrogen_bonds_accepted": 0, "angle_from_the_leaving_atom": 110}, {"atoms": "Al6–O8", "group": "OH", "length_ang": 1.745, "bond_order": 0.66, "charge": -0.99, "hydrogen_bonds_accepted": 0, "angle_from_the_leaving_atom": 112}, {"atoms": "Al6–O9", "group": "OH", "length_ang": 1.787, "bond_order": 0.53, "charge": -0.9, "hydrogen_bonds_accepted": 1, "angle_from_the_leaving_atom": 99}], "highest_filled_eV": -10.821, "lowest_empty_eV": 0.446}, "etchant_with_its_waters": {"molecules": "H₂O₂ + 3 H₂O", "highest_filled_eV": -10.452}}, "mechanism": "binding first: the metal takes a new group, beside its waters or in place of one, and the bond breaks afterwards", "lowest_path_found": [{"point": "the reactants' complex", "molecules": "Al₂H₁₁NO₇ + H₂O₂ + 2 H₂O", "free_energy_at_25_C_kJ_per_mol": {"ωB97M-V": -12.7, "PBE0-D3(BJ)": -13.8, "r²SCAN-D4": -22.6, "LC-ωPBE-D3(BJ)": -10.4, "CCSD(T)": -5.8, "ωB97M-V in C-PCM": -23.4}, "energy_without_thermal_terms_by_ωB97M-V_kJ_per_mol": -94.3, "centre": "Al6", "centre's_charge": 1.49, "centre's_neighbours": [{"atoms": "Al6–N5", "group": "NH₂(Al), which leaves", "length_ang": 1.939, "bond_order": 0.43, "charge": -1.05, "hydrogen_bonds_accepted": 0}, {"atoms": "Al6–O7", "group": "OH", "length_ang": 1.759, "bond_order": 0.65, "charge": -0.98, "hydrogen_bonds_accepted": 0, "angle_from_the_leaving_atom": 119}, {"atoms": "Al6–O8", "group": "OH", "length_ang": 1.784, "bond_order": 0.57, "charge": -0.92, "hydrogen_bonds_accepted": 1, "angle_from_the_leaving_atom": 117}, {"atoms": "Al6–O9", "group": "OH₂", "length_ang": 2.015, "bond_order": 0.32, "charge": -0.72, "hydrogen_bonds_accepted": 0, "angle_from_the_leaving_atom": 87}, {"atoms": "Al6–O13", "group": "OH₂", "length_ang": 1.962, "bond_order": 0.35, "charge": -0.75, "hydrogen_bonds_accepted": 0, "angle_from_the_leaving_atom": 89}]}, {"point": "saddle 1", "what": "Between the two ends of its descents, Al6–O11 forms, H25 moves from O11 to O13 and H28 moves from O13 to O1.", "unstable_mode_per_cm": "1054i", "that_mode_mostly_changes": ["O1–H28", "O13–H28", "O11–H25", "O13–H25"], "free_energy_at_25_C_kJ_per_mol": {"ωB97M-V": 31.3, "PBE0-D3(BJ)": 34.4, "r²SCAN-D4": 8.2, "LC-ωPBE-D3(BJ)": 31.0, "CCSD(T)": 48.2, "ωB97M-V in C-PCM": 24.0}, "energy_without_thermal_terms_by_ωB97M-V_kJ_per_mol": -41.0, "centre": "Al6", "centre's_charge": 1.44, "centre's_neighbours": [{"atoms": "Al6–N5", "group": "NH₂(Al), which leaves", "length_ang": 1.934, "bond_order": 0.46, "charge": -1.03, "hydrogen_bonds_accepted": 0}, {"atoms": "Al6–O7", "group": "OH", "length_ang": 1.872, "bond_order": 0.46, "charge": -0.93, "hydrogen_bonds_accepted": 1, "angle_from_the_leaving_atom": 92}, {"atoms": "Al6–O8", "group": "OH", "length_ang": 1.828, "bond_order": 0.47, "charge": -0.9, "hydrogen_bonds_accepted": 2, "angle_from_the_leaving_atom": 115}, {"atoms": "Al6–O9", "group": "OH", "length_ang": 1.778, "bond_order": 0.64, "charge": -0.98, "hydrogen_bonds_accepted": 0, "angle_from_the_leaving_atom": 121}, {"atoms": "Al6–O11", "group": "O(O)", "length_ang": 2.027, "bond_order": 0.33, "charge": -0.47, "hydrogen_bonds_accepted": 1, "angle_from_the_leaving_atom": 85}], "other_changing_bonds": [{"atoms": "O1–H28", "length_ang": 1.234, "bond_order": 0.4}, {"atoms": "O11–H25", "length_ang": 1.222, "bond_order": 0.4}, {"atoms": "O13–H25", "length_ang": 1.195, "bond_order": 0.44}, {"atoms": "O13–H28", "length_ang": 1.185, "bond_order": 0.45}]}, {"point": "intermediate 1", "what": "an intermediate with the bond whole, and a new group other than water on the metal", "molecules": "Al₂H₁₁NO₈ + 3 H₂O", "free_energy_at_25_C_kJ_per_mol": {"ωB97M-V": -2.2, "PBE0-D3(BJ)": -2.6, "r²SCAN-D4": -14.2, "LC-ωPBE-D3(BJ)": 2.4, "CCSD(T)": 5.5, "ωB97M-V in C-PCM": -11.4}, "energy_without_thermal_terms_by_ωB97M-V_kJ_per_mol": -87.0, "centre": "Al6", "centre's_charge": 1.48, "centre's_neighbours": [{"atoms": "Al6–N5", "group": "NH₂(Al), which leaves", "length_ang": 1.922, "bond_order": 0.45, "charge": -1.05, "hydrogen_bonds_accepted": 0}, {"atoms": "Al6–O7", "group": "OH", "length_ang": 1.76, "bond_order": 0.65, "charge": -0.98, "hydrogen_bonds_accepted": 0, "angle_from_the_leaving_atom": 119}, {"atoms": "Al6–O8", "group": "OH₂", "length_ang": 1.971, "bond_order": 0.35, "charge": -0.73, "hydrogen_bonds_accepted": 0, "angle_from_the_leaving_atom": 91}, {"atoms": "Al6–O9", "group": "OH₂", "length_ang": 1.956, "bond_order": 0.34, "charge": -0.72, "hydrogen_bonds_accepted": 0, "angle_from_the_leaving_atom": 92}, {"atoms": "Al6–O11", "group": "O(O)", "length_ang": 1.831, "bond_order": 0.52, "charge": -0.57, "hydrogen_bonds_accepted": 1, "angle_from_the_leaving_atom": 116}]}, {"point": "saddle 2", "what": "Between the two ends of its descents, Al6–N5 breaks and H17 moves from O8 to O4.", "unstable_mode_per_cm": "99i", "that_mode_mostly_changes": ["N5–Al6"], "free_energy_at_25_C_kJ_per_mol": {"ωB97M-V": 54.6, "PBE0-D3(BJ)": 53.8, "r²SCAN-D4": 42.3, "LC-ωPBE-D3(BJ)": 63.6, "CCSD(T)": 62.1, "ωB97M-V in C-PCM": 39.6}, "energy_without_thermal_terms_by_ωB97M-V_kJ_per_mol": -13.7, "centre": "Al6", "centre's_charge": 1.51, "centre's_neighbours": [{"atoms": "Al6–N5", "group": "NH₂(Al), which leaves", "length_ang": 3.042, "bond_order": 0.1, "charge": -1.08, "hydrogen_bonds_accepted": 0}, {"atoms": "Al6–O7", "group": "OH₂", "length_ang": 1.819, "bond_order": 0.45, "charge": -0.77, "hydrogen_bonds_accepted": 0, "angle_from_the_leaving_atom": 79}, {"atoms": "Al6–O8", "group": "OH", "length_ang": 1.767, "bond_order": 0.57, "charge": -0.89, "hydrogen_bonds_accepted": 1, "angle_from_the_leaving_atom": 78}, {"atoms": "Al6–O9", "group": "OH", "length_ang": 1.747, "bond_order": 0.62, "charge": -0.94, "hydrogen_bonds_accepted": 1, "angle_from_the_leaving_atom": 74}, {"atoms": "Al6–O10", "group": "O(O)", "length_ang": 1.811, "bond_order": 0.51, "charge": -0.58, "hydrogen_bonds_accepted": 1, "angle_from_the_leaving_atom": 173}], "other_changing_bonds": [{"atoms": "O4–H17", "length_ang": 1.046, "bond_order": 0.61}, {"atoms": "O8–H17", "length_ang": 1.469, "bond_order": 0.21}]}, {"point": "the products' complex", "molecules": "AlH₁₁NO₅⁺ + AlH₄O₅⁻ + H₂O", "free_energy_at_25_C_kJ_per_mol": {"ωB97M-V": -46.6, "PBE0-D3(BJ)": -36.3, "r²SCAN-D4": -56.2, "LC-ωPBE-D3(BJ)": -38.9, "CCSD(T)": -39.3, "ωB97M-V in C-PCM": -58.5}, "energy_without_thermal_terms_by_ωB97M-V_kJ_per_mol": -120.3, "centre": "Al6", "centre's_charge": 1.54, "centre's_neighbours": [{"atoms": "Al6–N5", "group": "NH₃(Al), which leaves", "length_ang": 5.831, "bond_order": 0, "charge": -0.8, "hydrogen_bonds_accepted": 0}, {"atoms": "Al6–O7", "group": "OH", "length_ang": 1.761, "bond_order": 0.57, "charge": -0.94, "hydrogen_bonds_accepted": 1}, {"atoms": "Al6–O8", "group": "OH", "length_ang": 1.766, "bond_order": 0.56, "charge": -0.93, "hydrogen_bonds_accepted": 1}, {"atoms": "Al6–O9", "group": "OH", "length_ang": 1.742, "bond_order": 0.67, "charge": -0.98, "hydrogen_bonds_accepted": 0}, {"atoms": "Al6–O10", "group": "O(O)", "length_ang": 1.818, "bond_order": 0.46, "charge": -0.57, "hydrogen_bonds_accepted": 1}]}], "barrier": {"at_25_C_kJ_per_mol": {"ωB97M-V": 67.3, "PBE0-D3(BJ)": 67.6, "r²SCAN-D4": 64.9, "LC-ωPBE-D3(BJ)": 73.9, "CCSD(T)": 67.8, "ωB97M-V in C-PCM": 63.0}, "range_over_the_methods_kJ_per_mol": 10.9, "that_range_as_percent_of_ωB97M-V's_barrier": 16, "by_ωB97M-V_it_runs": "from the reactants' complex to saddle 2", "its_parts_by_ωB97M-V_kJ_per_mol": {"energy_in_a_vacuum": 74.4, "the_continuum": 6.3, "zero_point_energy": -12.7, "thermal_enthalpy": 0.4, "minus_T_times_entropy": -1.1}, "the_same_rise_by_the_structures'_B3LYP-D4_kJ_per_mol": 67.7}, "rates": [{"celsius": 25, "barrier_by_ωB97M-V_kJ_per_mol": 67.3, "log10_of_the_rate_per_second_with_1_mol_per_L_of_etchant": {"ωB97M-V": 1.0, "PBE0-D3(BJ)": 1.0, "r²SCAN-D4": 1.4, "LC-ωPBE-D3(BJ)": -0.2, "CCSD(T)": 0.9, "ωB97M-V in C-PCM": 1.8}}, {"celsius": 80, "barrier_by_ωB97M-V_kJ_per_mol": 67.1, "log10_of_the_rate_per_second_with_1_mol_per_L_of_etchant": {"ωB97M-V": 2.9, "PBE0-D3(BJ)": 2.9, "r²SCAN-D4": 3.3, "LC-ωPBE-D3(BJ)": 1.7, "CCSD(T)": 1.9, "ωB97M-V in C-PCM": 3.6}}], "other_minima": [{"point": "intermediate 2", "what": "an intermediate with the bond whole, and a new group other than water on the metal", "molecules": "Al₂H₁₁NO₈ + 3 H₂O", "free_energy_at_25_C_kJ_per_mol": {"ωB97M-V": 7.4, "PBE0-D3(BJ)": 5.1, "r²SCAN-D4": -6.1, "LC-ωPBE-D3(BJ)": 10.6, "CCSD(T)": 16.7, "ωB97M-V in C-PCM": -0.5}, "energy_without_thermal_terms_by_ωB97M-V_kJ_per_mol": -74.6, "centre": "Al6", "centre's_charge": 1.48, "centre's_neighbours": [{"atoms": "Al6–N5", "group": "NH₂(Al), which leaves", "length_ang": 1.921, "bond_order": 0.46, "charge": -1.05, "hydrogen_bonds_accepted": 0}, {"atoms": "Al6–O7", "group": "OH", "length_ang": 1.786, "bond_order": 0.54, "charge": -0.91, "hydrogen_bonds_accepted": 2, "angle_from_the_leaving_atom": 123}, {"atoms": "Al6–O8", "group": "OH", "length_ang": 1.756, "bond_order": 0.65, "charge": -0.98, "hydrogen_bonds_accepted": 0, "angle_from_the_leaving_atom": 115}, {"atoms": "Al6–O9", "group": "OH₂", "length_ang": 1.931, "bond_order": 0.36, "charge": -0.73, "hydrogen_bonds_accepted": 0, "angle_from_the_leaving_atom": 94}, {"atoms": "Al6–O10", "group": "OH(O)", "length_ang": 2.083, "bond_order": 0.29, "charge": -0.39, "hydrogen_bonds_accepted": 0, "angle_from_the_leaving_atom": 86}]}], "net_reaction": {"about": "That bond's reaction with the neutral reagent, between separate molecules in the continuum with no explicit water, each at 1 mol/L but for water, which is pure. The form of [OH][Al]([OH])(<-[OH2])[NH][Al]([OH])([OH])<-[OH2] that is used has NH₂(Al)(Al) and OH(Al) in place of the named form's NH(Al)(Al) and OH₂(Al), since none was found that is clearly lower by ωB97M-V. The form of [NH2][Al]([OH])([OH])<-[OH2] that is used has NH₃(Al) and OH(Al) in place of the named form's NH₂(Al) and OH₂(Al), since none was found that is clearly lower by ωB97M-V. Against eight measured equilibria, ωB97M-V's net reactions are 28 kJ/mol (109%) too favourable for the four in which HF replaces a borate's OH, and 6 (47%) off on average for the rest.", "smiles": "OO + [OH][Al]([OH])(<-[OH2])[NH][Al]([OH])([OH])<-[OH2] >> O[O][Al]([OH])([OH])<-[OH2] + [NH2][Al]([OH])([OH])<-[OH2]", "free_energy_at_25_C_kJ_per_mol": {"ωB97M-V": -21.0, "PBE0-D3(BJ)": -11.0, "r²SCAN-D4": -17.9, "LC-ωPBE-D3(BJ)": -13.4, "CCSD(T)": -24.6, "ωB97M-V in C-PCM": -14.1}, "energy_without_thermal_terms_by_ωB97M-V_kJ_per_mol": -9.9}, "other_saddles_or_held_points": {"about": "These are the structures' own B3LYP-D4 energies, with no thermal terms, above the reactants' complex. None is on the paths above.", "list": [{"between": ["the reactants' complex", "intermediate 2"], "is_a_saddle": true, "energy_kJ_per_mol": 28.1, "changing_bonds_ang": ["Al–O 2.53"]}, {"between": ["intermediate 2", "intermediate 1"], "is_a_saddle": true, "energy_kJ_per_mol": 33.9, "changing_bonds_ang": ["O–H 1.34", "O–H 1.34", "O–H 1.11", "O–H 1.11"]}, {"between": ["the products' complex", "intermediate 2"], "is_a_saddle": true, "energy_kJ_per_mol": 98.5, "changing_bonds_ang": ["N–Al 3.04"]}]}, "starts_in_the_search": 9976, "series": ["M(OH)₂(H₂O)–NHM(OH)₂(H₂O), in which what changes is the element M", "Al(OH)₂(H₂O)–NHAl(OH)₂(H₂O) with each etchant"], "structures_ang": {"the separate cluster": ["O 1.614 1.136 1.628", "Al 1.517 0.508 0.015", "O 2.827 0.975 -1.020", "O 1.413 -1.341 0.063", "N -0.236 0.937 -0.591", "Al -1.730 -0.054 0.120", "O -2.126 0.526 1.719", "O -3.175 0.139 -0.840", "O -1.031 -1.698 0.063", "H 2.448 1.080 2.113", "H 1.915 -1.864 -0.584", "H -0.255 0.839 -1.614", "H 0.401 -1.661 0.070", "H -0.409 1.936 -0.425", "H -1.412 0.585 2.367", "H -3.188 -0.247 -1.725", "H -1.440 -2.419 0.561", "H 2.867 0.623 -1.920"], "the reactants' complex": ["O -1.701 -0.547 -1.206", "Al -0.778 0.955 -1.135", "O -0.225 1.315 -2.768", "O -1.559 2.304 -0.312", "N 0.680 0.541 0.024", "Al 0.375 -0.706 1.477", "O 1.726 -1.662 2.072", "O -1.274 -0.780 2.155", "O 0.746 0.818 2.741", "O -2.451 1.496 2.673", "O -1.370 2.374 2.287", "O 1.929 -2.483 -1.567", "O -0.057 -2.088 0.152", "O 1.548 -0.598 -3.499", "H -2.196 -0.766 -2.006", "H 0.135 2.194 -2.946", "H -2.376 2.679 -0.668", "H -0.770 -1.711 -0.442", "H 1.414 0.127 -0.562", "H 2.279 -1.276 2.762", "H -1.876 -1.427 1.763", "H 0.027 1.512 2.668", "H 0.798 0.580 3.681", "H -2.055 0.580 2.494", "H 1.088 1.415 0.370", "H 2.783 -2.275 -1.160", "H 1.798 -1.789 -2.266", "H -1.454 2.402 1.277", "H 0.706 -2.301 -0.463", "H 0.887 0.113 -3.275", "H 1.223 -0.998 -4.320"], "saddle 1": ["O -1.459 -1.832 0.629", "Al 0.139 -1.539 -0.338", "O -0.031 -3.000 -1.399", "O 1.818 -1.014 -1.221", "N 0.594 -0.073 0.944", "Al 0.732 1.746 0.303", "O 2.329 1.384 -0.604", "O -0.144 2.075 -1.267", "O 1.306 3.054 1.363", "O -1.825 3.077 0.459", "O -1.115 1.989 1.102", "O 1.203 -2.784 0.875", "O -2.719 0.181 1.079", "O -0.827 -0.375 -1.625", "H -2.027 -2.509 0.234", "H -0.321 -2.814 -2.301", "H -1.791 -0.459 -1.569", "H 1.890 -1.203 -2.168", "H 1.517 -0.301 1.325", "H 3.127 1.403 -0.058", "H 0.412 2.380 -1.996", "H 2.231 3.298 1.233", "H -3.129 0.129 1.955", "H -1.453 2.994 -0.455", "H -1.925 1.074 1.096", "H 1.001 -2.780 1.825", "H 1.142 -3.712 0.592", "H -2.138 -0.833 0.876", "H -0.621 0.624 -1.584", "H -0.034 -0.148 1.748", "H 2.119 -0.032 -1.053"], "intermediate 1": ["O -1.737 -0.860 -0.648", "Al -1.302 -0.598 1.043", "O -0.712 -2.051 1.845", "O -2.682 0.230 1.771", "N 0.206 0.575 1.162", "Al 1.190 1.062 -0.417", "O 2.411 2.325 -0.316", "O -0.248 2.288 -0.978", "O 2.581 -0.261 -0.043", "O -0.394 0.249 -2.573", "O 0.882 0.044 -1.907", "O 1.682 -2.606 0.617", "O 1.046 -2.643 -2.055", "O -2.360 2.686 0.590", "H -1.015 -0.222 -1.930", "H -1.283 -2.831 1.853", "H -2.709 0.306 2.735", "H -0.624 1.854 -1.779", "H -0.140 1.437 1.597", "H 2.102 3.223 -0.493", "H -1.027 2.467 -0.369", "H 1.426 -2.806 -0.315", "H 3.309 0.030 0.528", "H 0.855 0.179 1.849", "H 2.285 -1.180 0.277", "H 0.823 -2.466 1.093", "H -2.552 1.846 1.086", "H 1.043 -1.649 -2.034", "H 1.793 -2.884 -2.623", "H -2.197 3.354 1.273", "H -2.654 -1.099 -0.840"], "saddle 2": ["O 1.978 1.728 1.520", "Al 3.111 1.058 0.335", "O 4.653 1.854 0.494", "O 3.384 -0.747 0.702", "N 2.117 0.879 -1.176", "Al -0.187 -0.822 -0.150", "O -0.221 0.564 1.027", "O 1.207 -1.862 0.164", "O -0.587 -0.435 -1.806", "O -1.668 -1.656 0.474", "O -1.915 -2.835 -0.350", "O -3.096 -1.295 -2.336", "O -2.326 2.094 0.875", "O -3.825 -0.067 0.193", "H 2.241 1.872 2.438", "H 5.383 1.567 -0.071", "H 2.514 -1.302 0.534", "H -1.006 1.204 1.005", "H 2.512 0.368 -1.965", "H -2.428 -2.453 -1.107", "H 3.803 -1.040 1.527", "H 0.083 0.074 -2.282", "H -3.602 -0.789 -1.671", "H -3.086 -0.703 0.391", "H 1.661 1.711 -1.551", "H -2.197 -0.880 -2.306", "H 0.638 1.070 1.293", "H 1.027 -2.679 0.652", "H -2.996 1.391 0.671", "H -2.599 2.473 1.725", "H -4.570 -0.342 0.749"], "the products' complex": ["O -2.100 1.176 1.984", "Al -0.931 1.229 0.592", "O -0.050 2.813 0.940", "O 0.460 0.204 1.545", "N -2.364 2.154 -0.534", "Al 1.338 -2.336 -0.898", "O 1.378 -2.157 0.853", "O 1.878 -0.762 -1.489", "O 2.224 -3.743 -1.418", "O -0.395 -2.347 -1.450", "O -1.013 -3.547 -0.897", "O 2.348 2.177 1.791", "O 0.156 1.131 -1.069", "O -1.652 -0.500 -0.071", "H -1.725 0.824 2.801", "H 1.489 2.570 1.440", "H 0.760 -0.720 1.282", "H -3.144 1.534 -0.768", "H -2.011 2.521 -1.422", "H 1.041 -2.877 1.403", "H 2.199 -0.704 -2.400", "H 0.838 0.393 -1.224", "H 2.162 -4.010 -2.345", "H 1.277 0.736 1.700", "H -2.767 2.950 -0.033", "H -0.506 3.364 1.589", "H 2.964 2.197 1.043", "H -1.192 -4.069 -1.698", "H 0.617 1.967 -1.236", "H -2.125 -0.993 0.616", "H -1.154 -1.176 -0.627"], "intermediate 2": ["O 1.353 -2.613 0.677", "Al 0.335 -1.951 -0.612", "O -1.327 -1.705 -0.083", "O 0.324 -2.840 -2.122", "N 1.247 -0.315 -1.039", "Al 0.553 1.438 -0.669", "O -0.749 1.745 0.514", "O 1.456 2.767 -1.377", "O -0.687 1.399 -2.149", "O 1.749 1.406 1.035", "O 1.335 2.449 1.940", "O 1.386 -0.637 2.498", "O -2.621 -0.282 -1.881", "O -1.312 -0.164 2.302", "H 1.079 -3.452 1.075", "H -1.446 -1.291 0.794", "H -0.256 -3.609 -2.196", "H -2.207 -0.850 -1.159", "H 1.396 -0.338 -2.054", "H -1.557 2.162 0.188", "H 2.252 3.053 -0.911", "H -0.330 1.337 -3.049", "H -1.482 0.761 -2.088", "H 1.655 0.548 1.619", "H 2.192 -0.394 -0.647", "H 1.445 -1.424 1.889", "H 0.416 -0.520 2.631", "H 0.367 2.481 1.721", "H -3.408 0.121 -1.483", "H -1.984 0.105 2.945", "H -1.175 0.613 1.691"]}, "run_times": ["search by a learned potential (OrbMol-v2) plus a model of solvation (31 atoms): 888 s on 32 vCPUs (AMD EPYC).", "convergence of saddles, with the descents to their ends, by B3LYP-D4 in C-PCM water, in PySCF, 8 runs (31 atoms): 461 to 1,324 s each on 16 vCPUs (AMD EPYC, Intel Xeon).", "relaxation of the lowest candidates by B3LYP-D4 in C-PCM water, in PySCF, 8 runs (31 atoms): 108 to 663 s each on 16 vCPUs (AMD EPYC, Intel Xeon).", "search by a learned potential (OrbMol-v2) plus a model of solvation, 11 runs (11 to 31 atoms): 48 to 1,334 s each on 16 vCPUs (AMD EPYC, Intel Xeon).", "vibrations by B3LYP-D4 in C-PCM water, in PySCF, 7 runs (31 atoms): 765 to 1,014 s each on 32 vCPUs (AMD EPYC, Intel Xeon).", "def2-TZVPD single points in PySCF, in four functionals in SMD water, and in ωB97M-V also in C-PCM and a vacuum, 11 runs (31 atoms): 691 to 1,058 s each on 8 vCPUs (AMD EPYC, Intel Xeon).", "relaxation of the lowest candidates by B3LYP-D4 in C-PCM water, in PySCF (18 atoms): 235 s on 8 vCPUs (Intel Xeon).", "vibrations by B3LYP-D4 in C-PCM water, in PySCF (18 atoms): 231 s on 16 vCPUs (AMD EPYC).", "relaxation of the lowest candidates by B3LYP-D4 in C-PCM water, in PySCF, 4 runs (4 to 13 atoms): 19 to 137 s each on 4 vCPUs (AMD EPYC).", "vibrations by B3LYP-D4 in C-PCM water, in PySCF, 4 runs (4 to 13 atoms): 13 to 184 s each on 4 vCPUs (AMD EPYC, Intel Xeon).", "search by a learned potential (OrbMol-v2) plus a model of solvation (4 atoms): 60 s on 4 vCPUs (AMD EPYC).", "def2-TZVPD single points in PySCF, in four functionals in SMD water, and in ωB97M-V also in C-PCM and a vacuum, 5 runs (4 to 18 atoms): 22 to 391 s each on 4 vCPUs (AMD EPYC, Intel Xeon)."]}